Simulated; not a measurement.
{"formula": "CaPd2Sn", "space_group": "Pmmn", "property": "orbital make-up of the electronic states", "method": {"name": "r²SCAN, with Löwdin's projections of the states", "program": "our DFT code", "known_error": "In our tests on 61 crystals, our DFT code and VASP agreed within 0.05 eV on a centre and 1 point on a share nine times in ten, but another choice of orbitals often changes a share by 10 to 60% of itself, and typically moves a centre by 0.1 eV, or by 0.3 for an early metal's d and 0.7 for a metal's p."}, "notes": ["Our DFT code projects the states on free atoms' orbitals, made orthogonal by Löwdin's method, and our own script averages over energy, so counts and shares are approximate.", "A shell's centre is the mean energy of the middle 80% of its filled states, over all its element's atoms, and its marks are the means around their 10% and 90% points. Its count includes its share of the bonds, so a formally empty shell has one too.", "Energies are from the Fermi level, and states are counted down to −12 eV, or −17 for Sn 5s and Sn 5p. A shell may have gaps between its marks, so its centre is a mean and needn't be a level. Weight in a distant band can pull a mark far out, and the centre too.", "Densities of states are of both spins, and are converged to about 5%, except beside narrow peaks and in dips. Those at the Fermi level are averaged over about 0.1 eV, so beside a steep edge they take in its tail.", "The rest of the states lies in shells that aren't named, such as most elements' outer s, or in no orbital, as between the atoms. Most metals' empty p shells aren't projected on, so their neighbours' counts and shares take in part of that weight.", "The empty d shell of Ca is projected on for the shares, and not for the counts.", "The d shell of Ca is wide enough to take in part of the neighbours' states, so its weight at the Fermi level can be too high.", "These states are calculated without spin–orbit coupling, which would split Sn 5p."], "caution": "The crystal's structure or ground state is in some doubt; see the notes after the results.", "structure": {"origin_choice": 2, "cell": {"a": 4.609, "b": 6.882, "c": 5.361}, "sites": [["Ca", "2a", 0.25, 0.25, 0.1689], ["Pd", "4e", 0.25, 0.044, 0.6506], ["Sn", "2b", 0.25, 0.75, 0.3115]], "relaxed_in": "r²SCAN", "starting_structure": "a calculated one from the Alexandria database"}, "values": {"filled_shells": {"Pd 4d": {"electrons_per_atom": 9.5, "centre_eV": -3.05, "lower_mark_eV": -4.4, "upper_mark_eV": -1.8}, "Sn 5s": {"electrons_per_atom": 1.5, "centre_eV": -7.81, "lower_mark_eV": -8.9, "upper_mark_eV": -2.4}, "Sn 5p": {"electrons_per_atom": 3.2, "centre_eV": -2.88, "lower_mark_eV": -5.0, "upper_mark_eV": -0.5}}, "states_at_the_fermi_level_per_eV_per_atom": 0.38, "mean_states_per_eV_per_atom_in_ranges_from_the_fermi_level": {"−1.5 to 0 eV": 0.44, "−0.3 to 0 eV": 0.4, "0 to 0.3 eV": 0.4, "0 to 1.5 eV": 0.38}, "shares_at_the_fermi_level_percent": {"Sn 5p": 38, "Pd 4d": 29, "Ca 3d": 13, "Sn 5s": 3, "the rest": 17}, "states_at_the_fermi_level_per_eV_per_atom_of_its_element": {"Ca 3d": 0.2, "Pd 4d": 0.22, "Sn 5s": 0.044, "Sn 5p": 0.58}}, "ground_state": {"method": "r²SCAN", "program": "our DFT code", "energy_above_hull_meV_per_atom": 21, "magnetic_order": "none"}, "notes_on_the_results": {"notes": ["Within 1.5 eV of the Fermi level the density of states, per eV and atom and averaged over about 0.1 eV, is highest (0.63) at −1.05 eV. Within 1.5 eV of the Fermi level it is lowest (0.29) at +1.10 eV.", "The remaining notes are on the crystal's structure and ground state.", "The crystal lies 21 meV per atom above another structure of this formula, one built by analogy with a form of EuPd₂Ge, in space group Pna2_1."]}, "run_times": {"this_property": ["Our DFT code, r²SCAN single point with density of states, 2 runs (8 atoms, 280 k-points, 1,680-point k-mesh for the density of states): 16 to 39 s each on 16 vCPUs.", "Of these, the runs added for the analysis of the shells (methods run: r²SCAN) used 10 vCPU-minutes.", "Of these, the runs added for the analysis of the Fermi level (methods run: r²SCAN) used 4.3 vCPU-minutes.", "A calculation may also rest on runs that weren't added for it."]}}